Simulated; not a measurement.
{"formula": "Na2MoS4", "space_group": "P2_1/m", "property": "effective masses", "method": {"name": "r²SCAN+rVV10 without spin–orbit coupling or phonons, as the bare bands' conductivity masses, averaged over each edge's carriers at 300 K", "program": "The DFT code and BoltzTraP2 26.3.1", "known_error": "In our tests against HSE06 with spin–orbit coupling, r²SCAN's mean masses were 8% off for the electrons of 12 semiconductors and 13% off for the holes of nine, which were mostly too light."}, "notes": ["A carrier's mass is the harmonic mean over directions.", "The distance to the next band is the least at one k-point, among the states within 0.1 eV of the edge.", "Coordinates of k are in the reciprocal axes of the conventional cell.", "The remaining notes are on the crystal's structure and ground state.", "The gap in r²SCAN+rVV10 is typically 20 to 30% too narrow, by our tests."], "values": {"electron_mass_mₑ": 0.91, "electron_masses_by_direction_mₑ": {"along b": 0.55, "at 8° from [10−1]": 1.0, "at 19° from [101]": 2.0}, "electron_density_of_states_mass_mₑ": 1.0, "effective_density_of_conduction_states_at_300_K_per_cm3": 2.5e+19, "conduction_bottom_at": "Γ", "distance_to_the_next_conduction_band_eV": 0.46, "hole_mass_mₑ": 1.5, "hole_masses_by_direction_mₑ": {"along b": 0.8, "at 16° from a": 2.0, "at 16° from the normal to the ab plane": 4.5}, "hole_density_of_states_mass_mₑ": 2.5, "effective_density_of_valence_states_at_300_K_per_cm3": 9.6e+19, "valence_top_at": "near k = (0.4, 0, 0.3)", "distance_to_the_next_valence_band_eV": 0.06}, "structure": {"cell": {"a": 6.518, "b": 6.845, "c": 7.789, "beta": 107.31}, "sites": [["Na", "2e", 0.2192, 0.25, 0.0495], ["Na", "2e", 0.2531, 0.25, 0.5646], ["Mo", "2e", 0.7747, 0.25, 0.1972], ["S", "2e", 0.5703, 0.25, 0.3749], ["S", "2e", 0.5916, 0.25, 0.9138], ["S", "4f", 0.0078, 0.4972, 0.745]], "relaxed_in": "r²SCAN+rVV10", "starting_structure": "a calculated one from the Alexandria database"}, "ground_state": {"method": "r²SCAN+rVV10", "program": "dft", "energy_above_hull_meV_per_atom": 61, "magnetic_order": "none"}, "run_times": {"this_property": ["r²SCAN+rVV10 single point with band energies, 5 runs (14 atoms, 30 k-points): from 7 s (bands at 53 k-points) to 18 s (bands at 320 k-points) on 16 vCPUs, summing to 59 s.", "r²SCAN+rVV10 single point with band energies (14 atoms, 30 k-points, bands at 1 k-point): 5 s on 4 vCPUs (AMD EPYC).", "BoltzTraP2, band interpolation and Boltzmann transport (14 atoms, 7 bands, 543 irreducible k-points): 6 s on 4 vCPUs (AMD EPYC).", "Together these used 16 vCPU-minutes."]}}